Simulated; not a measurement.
{"formula": "Cs3Sr(AsO4)2", "space_group": "C2/m", "property": "magnetic ground state among collinear orders", "method": {"name": "r²SCAN", "program": "dft", "known_error": "On insulators without a U in our tests, it told rightly whether a magnet has a net moment or is an antiferromagnet in 124 of 135, missed measured ordered moments by 0.4 μB on average, and gave an order to 9 of 22 that really have none. Its competing phases and elements may have used any of our builds. Put on one zero, their energies agreed within 0.13 meV per atom in nine of ten, but about one magnetic run in fifty ended in another state."}, "notes": ["The moments are spins alone, and a site's is that within a sphere whose radius is about 0.4 of its atom's shortest bond.", "A label such as O2 counts that element's sites, in the structure's order.", "Where the moments lie on non-metals, the gap in r²SCAN can be far narrower than a hybrid functional's."], "caution": "Some of these results are doubtful; see the notes after them.", "structure": {"cell": {"a": 10.924, "b": 6.268, "c": 8.136, "beta": 98.79}, "sites": [["Cs", "2a", 0, 0, 0], ["Cs", "4i", 0.32, 0, 0.2985], ["Sr", "2c", 0, 0, 0.5], ["As", "4i", 0.3576, 0, 0.747], ["O", "4i", 0.2014, 0, 0.7023], ["O", "4i", 0.3897, 0, 0.9614], ["O", "8j", 0.0826, 0.2788, 0.3287]], "relaxed_in": "r²SCAN", "starting_structure": "a calculated one from the Alexandria database"}, "values": {"magnetic_order": "ferromagnetic", "kind_of_order_is_decided_in_this_method": false, "net_moment_μB_per_formula_unit": 1.0, "magnetisation_T": 0.042, "site_moments_μB": {"O2": 0.38, "O1": 0.06}, "list_of_orders": [{"order": "spins opposed in all of the O2–O2 pairs at 4.49 Å and all at 8.14 Å", "energy_meV_per_magnetic_atom": -0.2}, {"order": "spins opposed in none of the O2–O2 pairs at 4.49 Å and all at 8.14 Å", "energy_meV_per_magnetic_atom": -0.2}, {"order": "parallel spins", "energy_meV_per_magnetic_atom": 0}, {"order": "spins opposed in half of the O2–O2 pairs at 4.49 Å and all at 8.14 Å", "energy_meV_per_magnetic_atom": 0.0}]}, "ground_state": {"method": "r²SCAN", "program": "dft", "energy_above_hull_meV_per_atom": 55}, "notes_on_the_results": {"notes": ["By their coarse meshes of k-points, the list's energies can be several meV off.", "The lowest orders that were compared lie within 1 meV per magnetic atom of each other, so in this method the crystal would order only below about 10 K, if at all, unless other pairs of spins couple more strongly.", "The crystal's relaxation began in space group P-3m1 with 14 atoms in the primitive cell, and didn't keep that symmetry.", "The magnetic order is undecided, since the lowest states are too close to rank with confidence. One of them has opposed spins and no net moment, and the values are for another.", "This is the lowest state found from 25 collinear starts. The list's distances and energies, per magnetic atom, are from rougher runs with fewer k-points, on one structure close to the final one. With the two compared states relaxed and with the full k-points, the lowest of them no longer lies lower. The gap depends on the order: in r²SCAN and on the same k-points, another tied state, with opposed spins and no net moment, has a gap that is 0.11 eV wider. The list leaves out further states, from 0.0 up. The atoms that count as magnetic here are 1/4 of the O.", "Parallel spins gain 89 meV per magnetic atom by a distortion that changes the crystal's symmetry, to which an opposed order led."]}}